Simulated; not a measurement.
{"formula": "Ba2SrSnO", "space_group": "Imma", "property": "phonon spectrum", "method": {"name": "harmonic phonons by finite displacements in r²SCAN+rVV10", "program": "Our DFT code for the forces and phonopy 4.13 for the interpolation, with our own scripts for the force constants and sums", "known_error": "In our tests of r²SCAN, 11 of 136 crystals with a measured structure had an imaginary mode, and in 7 crystals whose lowest mode was at 20i to 73i cm⁻¹, VASP's lay within 9 cm⁻¹ of it."}, "notes": ["The force constants are from frozen waves at 5 distinct wavevectors, on a superlattice that is at least 15 Å across. The softest waves were calculated again with more k-points.", "The electrons are smeared by 0.15 eV, which weakens any anomaly that comes from the Fermi surface.", "The zone's boundary is listed only where a wave doubles the cell.", "The k-points can move a metal's low modes far: in our tests a denser mesh raised one by half in one metal, and made a large imaginary one real in another.", "The dispersion's lines are in the reciprocal axes of the conventional cell, and run from Γ up to the wave that doubles the primitive cell. A point with * is interpolated, which is least sure for the lowest branches, and can make a real mode imaginary.", "A negative frequency is an imaginary one.", "Wavevectors q are in the reciprocal axes of the conventional cell. After ≡ comes the shortest equivalent one.", "The values leave out spin–orbit coupling."], "caution": "Some of these results are doubtful; see the notes after them.", "structure": {"cell": {"a": 7.627, "b": 10.451, "c": 7.654}, "sites": [["Ba", "8g", 0.25, 0.0105, 0.25], ["Sr", "4e", 0, 0.25, 0.9766], ["Sn", "4e", 0, 0.25, 0.5057], ["O", "4a", 0, 0, 0]], "relaxed_in": "r²SCAN+rVV10", "starting_structure": "a calculated one, made by putting other elements into a structure from the Materials Project or the Crystallography Open Database and relaxing it with the learned potential PET-OMat"}, "values": {"has_imaginary_modes": null, "highest_frequency_cm-1": 334, "optical_frequencies_at_gamma_cm-1": [-6, 23, 27, 52, 56, 59, 72, 72, 76, 77, 78, 80, 80, 83, 104, 117, 119, 124, 126, 131, 173, 179, 214, 215, 272, 321, 322], "frequencies_at_zone_boundary_cm-1": {"q = (1/2, 0, 1/2)": [25, 39, 53, 54, 61, 64, 68, 70, 71, 74, 79, 80, 85, 86, 90, 92, 94, 97, 102, 118, 122, 125, 126, 162, 178, 223, 225, 259, 313, 334], "q = (0, 1/2, 1/2)": [34, 40, 40, 42, 43, 49, 69, 75, 76, 79, 82, 82, 85, 87, 90, 95, 101, 104, 105, 106, 108, 109, 152, 152, 227, 229, 274, 274, 285, 287], "q = (0, 0, 1) ≡ (0, 1, 0)": [35, 49, 50, 72, 72, 73, 74, 74, 74, 79, 83, 83, 85, 85, 85, 90, 96, 96, 106, 106, 107, 116, 139, 147, 182, 216, 217, 279, 316, 318], "q = (1/2, 1/2, 0)": [36, 36, 43, 43, 50, 50, 72, 72, 78, 78, 84, 84, 86, 86, 90, 90, 102, 102, 105, 105, 109, 109, 152, 152, 228, 228, 274, 274, 286, 286]}, "dispersion_cm-1": {"(ζ, 0, 0)": {"ζ = 0": [-6, 0, 0, 0, 23, 27, 52, 56, 59, 72, 72, 76, 77, 78, 80, 80, 83, 104, 117, 119, 124, 126, 131, 173, 179, 214, 215, 272, 321, 322], "ζ = 1/2*": [42, 45, 46, 47, 50, 60, 63, 65, 72, 72, 77, 80, 81, 84, 91, 91, 96, 97, 109, 110, 115, 126, 133, 159, 184, 262, 264, 276, 277, 287], "ζ = 1": [35, 49, 50, 72, 72, 73, 74, 74, 74, 79, 83, 83, 85, 85, 85, 90, 96, 96, 106, 106, 107, 116, 139, 147, 182, 216, 217, 279, 316, 318]}, "(0, ζ, 0)": {"ζ = 0": [-6, 0, 0, 0, 23, 27, 52, 56, 59, 72, 72, 76, 77, 78, 80, 80, 83, 104, 117, 119, 124, 126, 131, 173, 179, 214, 215, 272, 321, 322], "ζ = 1/2*": [30, 35, 35, 39, 45, 56, 66, 66, 70, 74, 78, 80, 81, 83, 87, 91, 99, 104, 106, 108, 118, 119, 136, 166, 220, 221, 233, 234, 322, 323], "ζ = 1": [35, 49, 50, 72, 72, 73, 74, 74, 74, 79, 83, 83, 85, 85, 85, 90, 96, 96, 106, 106, 107, 116, 139, 147, 182, 216, 217, 279, 316, 318]}, "(0, 0, ζ)": {"ζ = 0": [-6, 0, 0, 0, 23, 27, 52, 56, 59, 72, 72, 76, 77, 78, 80, 80, 83, 104, 117, 119, 124, 126, 131, 173, 179, 214, 215, 272, 321, 322], "ζ = 1/2*": [40, 42, 44, 46, 49, 57, 64, 67, 71, 73, 75, 78, 84, 88, 90, 92, 95, 100, 105, 110, 116, 125, 134, 159, 171, 269, 271, 272, 280, 284], "ζ = 1": [35, 49, 50, 72, 72, 73, 74, 74, 74, 79, 83, 83, 85, 85, 85, 90, 96, 96, 106, 106, 107, 116, 139, 147, 182, 216, 217, 279, 316, 318]}}, "density_of_states": {"bin_width_cm-1": 20, "percent_of_modes": [0, 6, 13, 17, 21, 14, 4, 4, 2, 1, 1, 4, 3, 3, 2, 3, 1], "percent_imaginary": "<0.1"}, "mean_frequency_cm-1": null, "zero_point_energy_meV_per_atom": null, "vibrational_entropy_J_per_K_mol_atoms": null, "isochoric_heat_capacity_J_per_K_mol_atoms": null}, "ground_state": {"method": "r²SCAN+rVV10", "program": "our DFT code", "energy_above_hull_meV_per_atom": 24, "magnetic_order": "none"}, "notes_on_the_results": {"notes": ["It isn't settled whether any mode is imaginary. The lowest calculated mode is 6i cm⁻¹ at Γ. That mode's stiffness is within the calculation's noise of zero. It has 51% of its kinetic energy on Ba and 45% on Sr. Sr moves furthest.", "The sums over the modes don't count as values, since they need every mode to be real, which is in doubt. With every imaginary mode taken as a real one of the same size, the sums over the zone give a mean frequency of 119 cm⁻¹, a zero-point energy of 22.0 meV per atom, and at 298 K an entropy of 44.1 and a heat capacity of 24.0 J/(K·mol of atoms).", "It's calculated as a metal, without LO–TO splitting, so if the real crystal has a gap, the top of each band of modes may be too low.", "The remaining notes are on the crystal's structure and ground state.", "The ground state's bands, in r²SCAN+rVV10, touch or overlap only slightly, and that functional can close a real gap."]}, "run_times": {"this_property": ["Our DFT code, r²SCAN+rVV10 single point (10 atoms, 6×6×6 k-mesh): 31 s on 4 vCPUs (AMD EPYC).", "Our DFT code, r²SCAN+rVV10 single point, 68 runs: from 12 s (10 atoms, 6×6×6 k-mesh) to 1.8 min (20 atoms, 256 k-points) on 16 vCPUs, summing to 54 min.", "phonopy, phonon spectrum and thermal properties from given force constants (10 atoms): 2 s on 4 vCPUs (AMD EPYC).", "phonopy, phonon density of states from given force constants (10 atoms): 1 s on 4 vCPUs (AMD EPYC).", "phonopy, phonon dispersion from given force constants (10 atoms): 1 s on 4 vCPUs (AMD EPYC).", "Together these used 14 vCPU-hours."]}}